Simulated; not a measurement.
{"formula": "K3NpO2F5", "space_group": "I4_1/amd", "property": "relaxed structure and formation energy", "method": {"name": "r²SCAN", "program": "dft", "known_error": "On compounds of Pa to Cm in our tests, with or without rVV10, it missed over 50 measured formation enthalpies by 0.07 to 0.08 eV per atom and 147 volumes by 2.2% on average."}, "notes": ["A learned potential took the relaxation's first steps, and DFT finished it. No distortion of lower symmetry was looked for, except any that an order of spins or orbitals brings, so the crystal may be unstable against one.", "The values with spin–orbit coupling rest on a further run, with no atom moved and the spins started along c. All the others leave it out. With Pa to Cm we haven't tested the coupling's effect on the formation energy against measurement, and it can differ much between functionals and between programs.", "The hull is built from a list of measured and predicted phases of these elements, in the same method. Most of those were relaxed by a learned potential and then loosely by DFT, which in a few left the potential's cell as it was.", "In our tests the cohesive energies of Th to Cm missed by up to 1 eV per atom.", "A label such as K1 counts that element's sites, in the structure's order.", "The formation energy is relative to bcc K, α-Np, O₂ molecules and F₂ molecules.", "A partly filled 5f shell has several states in r²SCAN, and a calculation can end in one that is up to 0.1 eV per atom above the lowest, with another gap and another ranking of the magnetic orders.", "The moments on neptunium are the spins alone, without the orbital moment, which opposes the spin and is usually as large or larger. The real moments on neptunium, and their order, may be quite different, or they may vanish.", "Neptunium has no stable isotope, so this crystal is radioactive.", "With spin–orbit coupling a gap in r²SCAN is usually too narrow, so it needn't be nearer the real one than the gap without.", "r²SCAN can choose the wrong magnetic order, or give one to a crystal that really has none."], "caution": "Some of these results are doubtful; see the notes after them.", "values": {"formation_energy_eV_per_atom": -3.197, "energy_above_hull_meV_per_atom": 0, "cohesive_energy_eV_per_atom": 4.74, "band_gap_eV": 1.42, "gap_is_direct": true, "least_direct_gap_eV": 1.42, "density_g_per_cm3": 4.21, "volume_Å3_per_atom": 17.27, "magnetic_order": "ferromagnetic", "kind_of_order_is_decided_in_this_method": false, "net_moment_μB_per_formula_unit": 1.0, "formation_energy_with_spin_orbit_eV_per_atom": -3.212, "band_gap_with_spin_orbit_eV": 1.07, "dimensions_of_bonding": 3, "is_polar": false, "nearest_neighbours_Å": {"Np–O": 1.8, "Np–F": 2.23, "K–F": 2.49}, "neighbours": {"K1": "6 F (4 at 2.49 and 2 at 2.61 Å) [KF₆ octahedron, angles 81 to 99°]", "K2": "4 F at 2.70 Å and 4 O at 2.82 Å", "K3": "6 F (2 at 2.65, 2 at 2.66 and 2 at 3.00 Å) and 2 O at 3.29 Å [2 more O at 3.53 Å]", "Np": "2 O at 1.80 Å (179° apart) and 5 F (2 at 2.23, 2 at 2.27 and 1 at 2.31 Å) [distorted NpO₂F₅ pentagonal bipyramid]", "O": "1 Np at 1.80 Å and 3 K (1 at 2.82 and 2 at 3.29 Å)", "F1": "1 Np at 2.31 Å and 5 K (1 at 2.61 and 4 at 3.00 Å)", "F2 and F3": "1 Np at 2.23 to 2.27 Å and 3 K at 2.49 to 2.70 Å"}, "shortest_distances_of_other_pairs_Å": {"K–K": 3.74, "K–Np": 3.99}, "lowest_mixture_of_other_formulas": [{"formula": "K2NpF6", "space_group": "Immm", "share_of_atoms": 0.491, "formation_energy_eV_per_atom": -3.66, "structure_is_by_analogy": true}, {"formula": "KF", "space_group": "Fm-3m", "share_of_atoms": 0.255, "formation_energy_eV_per_atom": -2.929, "structure_is_from": "the Materials Project"}, {"formula": "K2Np2O7", "space_group": "Imma", "share_of_atoms": 0.2, "formation_energy_eV_per_atom": -2.895, "structure_is_from": "Alexandria"}, {"formula": "O2", "space_group": "C2/m", "share_of_atoms": 0.054, "formation_energy_eV_per_atom": -0.028, "structure_is_from": "the Materials Project"}], "energy_above_that_mixture_meV_per_atom": -75}, "measured": ["Measured on K3NpO2F5 (I41/a): volume 17.12 Å³/atom (diffraction)."], "structure": {"origin_choice": 2, "cell": {"a": 9.171, "c": 18.069}, "sites": [["K", "4a", 0, 0.75, 0.125], ["K", "4b", 0, 0.25, 0.375], ["K", "16f", 0.2067, 0, 0], ["Np", "8e", 0, 0.25, 0.1475], ["O", "16h", 0, 0.0542, 0.6014], ["F", "8e", 0, 0.25, 0.0196], ["F", "16h", 0, 0.0184, 0.1032], ["F", "16h", 0, 0.1023, 0.2458]], "relaxed_in": "r²SCAN", "before_relaxation": {"source": "a calculated one from the Materials Project", "space_group": "I4_1/amd", "origin_choice": 2, "cell": {"a": 9.33, "c": 18.409}, "sites": [["K", "4a", 0, 0.75, 0.125], ["K", "4b", 0, 0.25, 0.375], ["K", "16f", 0.2082, 0, 0], ["Np", "8e", 0, 0.25, 0.1471], ["O", "16h", 0, 0.0541, 0.6017], ["F", "8e", 0, 0.25, 0.0214], ["F", "16h", 0, 0.0192, 0.1043], ["F", "16h", 0, 0.104, 0.2448]]}}, "notes_on_the_results": {"notes": ["Another structure of this formula, a measured one (COD 1530327) in space group I4_1/a, lies 4 meV per atom below the crystal, which counts as a tie, and its volume is about 2% smaller.", "The relaxed crystal is itself among the listed phases, one from the Materials Project, and the Materials Project or the COD lists a sample in its space group.", "The magnetic order is undecided, since the lowest states are too close to rank with confidence.", "The band gap is direct, at the zone-boundary point k = (0, 0, 1). Both edges of the gap belong to the majority spin. The valence bands are as high at the zone-boundary point k = (0.5, 0.5, 0.5), to within 0.01 eV. r²SCAN puts the filled 5f levels of neptunium too high and the empty ones too low, so the real gap may be much wider than r²SCAN's, as it was by 1.5 to 2 eV in our tests of three dioxides. Here k is in the reciprocal axes of the conventional cell.", "Its band edges weren't searched for again with spin–orbit coupling, so its gap with that may be too wide."]}, "run_times": {"relaxation_and_ground_state": ["The learned potential PET-OMat, first guess at the structure, which DFT may not use (44 atoms): 9 s on 4 vCPUs (AMD EPYC).", "r²SCAN single point, 18 runs (spin-polarised): from 21 s (44 atoms, 16 k-points, light settings) to 6.7 min (88 atoms, 32 k-points) on 16 vCPUs, summing to 37 min.", "r²SCAN single point (44 atoms, 16 k-points, light settings): 29 s on 4 vCPUs (AMD EPYC).", "r²SCAN single point (88 atoms, 8 k-points, spin-polarised, light settings): 8.4 min on 32 vCPUs (AMD EPYC).", "r²SCAN relaxation, 3 runs (spin-polarised): from 56 s (44 atoms, 16 k-points, 2 steps) to 4.2 min (88 atoms, 8 k-points, 2 steps) on 16 vCPUs (AMD EPYC), summing to 7.5 min.", "r²SCAN single point with band energies, 3 runs (44 atoms, spin-polarised): from 52 s (16 k-points, bands at 16 k-points) to 1.8 min (64 k-points, bands at 22 k-points) on 16 vCPUs (AMD EPYC), summing to 4.4 min.", "r²SCAN+SOC single point with band energies (44 atoms, 16 k-points, bands at 16 k-points): 8.2 min on 16 vCPUs (AMD EPYC).", "Together these used 20 vCPU-hours."]}}